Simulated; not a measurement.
{"formula": "LaPrCr2O8", "space_group": "I-4m2", "property": "magnetic ground state among collinear orders", "method": {"name": "r²SCAN+U (U = 1 eV on Cr)", "program": "our DFT code", "known_error": "On oxides and halides with a U in our tests, it told rightly whether a magnet has a net moment or is an antiferromagnet in 158 of 184, missed measured ordered moments by 0.3 μB on average, and gave an order to 10 of 11 that really have none. Its competing phases and elements may have used any of our builds. Put on one zero, their energies agreed within 0.13 meV per atom in nine of ten, but about one magnetic run in fifty ended in another state."}, "notes": ["The moments are spins alone, and a site's is that within a sphere whose radius is about 0.4 of its atom's shortest bond.", "A label such as Cr1 counts that element's sites, in the structure's order.", "Pr is calculated as trivalent, with its 4f electrons held in the core, so their moment and levels are left out. Its PAW file is pslibrary's, regenerated with an added f projector that was set by agreement with VASP.", "Pr's filled 4f level can really lie above the anions' bands, and narrow the gap greatly."], "caution": "Some of these results are doubtful; see the notes after them.", "structure": {"cell": {"a": 7.406, "c": 6.479}, "sites": [["La", "2a", 0, 0, 0], ["Pr", "2c", 0, 0.5, 0.25], ["Cr", "2b", 0, 0, 0.5], ["Cr", "2d", 0, 0.5, 0.75], ["O", "8i", 0.1759, 0, 0.6681], ["O", "8i", 0.3253, 0, 0.0803]], "relaxed_in": "r²SCAN+U (U = 1 eV on Cr)", "starting_structure": "a calculated one from the Alexandria database"}, "values": {"magnetic_order_without_4f_moments": "ferrimagnetic", "kind_of_order_is_decided_in_this_method": true, "net_moment_without_4f_moments_μB_per_formula_unit": 0.0, "site_moments_without_4f_moments_μB": {"Cr1": 0.75, "Cr2": -0.75}, "list_of_orders": [{"order": "the ground state's order (spins opposed in all of the Cr1–Cr2 pairs at 4.04 Å, none of the Cr1–Cr1 pairs at 6.16 Å and none of the Cr2–Cr2 pairs at 6.16 Å)", "energy_meV_per_magnetic_atom": -9.7}, {"order": "spins opposed in 3/4 of the Cr1–Cr2 pairs at 4.04 Å, half of the Cr1–Cr1 pairs at 6.16 Å and half of the Cr2–Cr2 pairs at 6.16 Å", "energy_meV_per_magnetic_atom": -6.8}, {"order": "spins opposed in half of the Cr1–Cr2 pairs at 4.04 Å, all of the Cr1–Cr1 pairs at 6.16 Å and all of the Cr2–Cr2 pairs at 6.16 Å", "energy_meV_per_magnetic_atom": -5.5}, {"order": "parallel spins", "energy_meV_per_magnetic_atom": 0}]}, "ground_state": {"method": "r²SCAN+U", "program": "our DFT code", "energy_above_hull_meV_per_atom": 2}, "notes_on_the_results": {"notes": ["By their coarse meshes of k-points, the list's energies can be several meV off.", "Its opposed Cr moments are equal, as in an antiferromagnet, and it counts as ferrimagnetic only because no symmetry relates their sites. Spins are opposed in all of the Cr1–Cr2 pairs at 4.04 Å.", "This is the lowest state found from 13 collinear starts. The list's distances and energies, per Cr, are from rougher runs with fewer k-points, on the structure relaxed from parallel spins. With the full k-points, and relaxed only where that promised a gain, this state lies 9.7 meV per Cr below parallel spins. Relaxing this order promised next to no gain, so its structure is the one to which the parallel start relaxed. The list leaves out further states, from −5.4 up.", "The electrons with a U may settle in several states, and this is the lowest that a search found in this cell. A run that starts from free atoms' orbitals, with high parallel spins, ends instead in another insulating state. That lies 4 meV per atom above the lowest state that a search of the orbitals finds, with both on a starting guess that a learned potential had relaxed and DFT hadn't.", "In our tests on oxides of tetravalent or pentavalent Cr, so narrow a gap in r²SCAN with a U was typically a quarter of HSE06's. So it may be several times too narrow, though the only one that we could set against measurement was too wide."]}}